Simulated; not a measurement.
{"title": "Ir dissolved in NiAl", "series": ["Guests in NiAl, on the Al site", "Guests in NiAl, on the Ni site", "Ir in intermetallic compounds, on a host atom's site"], "method": "Plane-wave PAW DFT in our DFT code, in a neutral periodic cell of the ideal crystal, of fixed size, at 0 K, with no zero-point energy or spin–orbit coupling. The learned potential PET-OMat-S 1.0 proposed starting structures, and gives none of the values. r²SCAN relaxed them with quicker settings: a 2×2×2 k-mesh, a smearing of 0.2 eV, coarser grids, larger cores for a host's late metals, and plane waves that fade out around 390 eV. r²SCAN's energies are single points at those structures, on a 6×6×6 mesh (interpolated from a coarser one) with that cutoff at 570 eV and a search for lower electronic and magnetic states, and are extrapolated from a smearing of 0.1 eV to none. PBEsol, RPBE and optB86b-vdW gave single points on the coarse mesh, with spin only where r²SCAN has moments and with those structures stretched to each one's own lattice, and take r²SCAN's correction for the mesh.", "definitions": "A solution energy is that of putting one guest atom in the crystal, and is positive where that costs energy. The guest comes from face-centred cubic Ir. A removed host atom goes to a reservoir at either of two limits. Each is where the host meets that pure element (face-centred cubic Ni; face-centred cubic Al) or, if that comes first, where the other element's vacancies cost nothing. Each method has its own limits, which are named as in r²SCAN. These are outer bounds, which ignore antisites, the host's other compounds and any that the guest would form. A relaxation volume is by how much the defect would swell a free crystal, from the cell's pressure. The strain energy is roughly what that swelling would take off the solution energy, and hasn't been taken off. A route's highest saddle includes the making of any vacancy, and so is its activation energy in equilibrium, along its easiest direction. Routes and sites that aren't listed aren't compared, and may be lower.", "known_errors": "These solution energies haven't been checked against measurements. In compounds, activation energies were on average 51% off the measured ones, and 9 of 10 were too high. That misses our mark for the values. In tests, a final mesh 1.6 times as dense moved 9 solution energies by 0.03 eV on average (0.9% of their size, and 0.06 eV at most). Cells of twice the size moved 15 solution energies by 0.05 eV on average (1.4% of their size, and 0.19 eV at most). VASP in our DFT code's place moved 9 solution energies by 0.01 eV on average (0.3% of their size, and 0.03 eV at most).", "doubts": ["Some of these results are doubtful; see the notes after them."], "host": {"name": "NiAl", "structure": "CsCl type", "space_group": "Pm-3m (221)", "r²SCAN lattice constants, Å": [2.864, 2.864, 2.864], "r²SCAN bulk modulus, GPa": 176, "supercell": "108 sites, at least 12.15 Å from their images", "formation energy, eV per atom": {"r²SCAN": -0.67, "PBEsol": -0.67, "RPBE": -0.64, "optB86b-vdW": -0.66}, "r²SCAN mean Bader charges, e": {"Ni": -1.94, "Al": 1.94}, "r²SCAN chemical potentials, in eV from the pure elements'": {"Ni-rich": {"Ni": 0.0, "Al": -1.35}, "Al-rich (where Ni vacancies cost nothing)": {"Ni": -1.06, "Al": -0.29}}}, "sites": {"on the Ni site": {"solution energy, eV": {"against pure Ni": {"r²SCAN": -0.52, "PBEsol": -0.31, "RPBE": -0.42, "optB86b-vdW": -0.36}, "Ni-rich": {"r²SCAN": -0.52, "PBEsol": -0.31, "RPBE": -0.42, "optB86b-vdW": -0.36}, "Al-rich (where Ni vacancies cost nothing)": {"r²SCAN": -1.58, "PBEsol": -1.43, "RPBE": -1.46, "optB86b-vdW": -1.42}}, "agreement": "r²SCAN, PBEsol, RPBE and optB86b-vdW put its value against pure Ni from -0.52 to -0.31 eV, a spread of 40% of r²SCAN's value.", "in r²SCAN": {"guest's nearest atoms' distances, Å": {"Al": [2.53, 2.53, 2.53, 2.53, 2.53, 2.53, 2.53, 2.53], "Ni": [2.85, 2.85, 2.85, 2.86, 2.86, 2.86]}, "guest's Bader charge, e": -3.52, "guest's Bader volume, Å³": 26.5, "guest's moment, μB": 0.0, "relaxation volume, Å³": 4.5, "those distances in the perfect crystal, Å": {"Al": [2.48, 2.48, 2.48, 2.48, 2.48, 2.48, 2.48, 2.48], "Ni": [2.86, 2.86, 2.86, 2.86, 2.86, 2.86]}, "guest's distance from the site, Å": 0.0, "largest move of a host atom, Å": 0.05, "strain energy of the fixed cell, eV": 0.01, "atoms around the guest (x y z from it, Å)": "Al -1.46 -1.46 1.46; Al -1.46 -1.46 -1.46; Al 1.46 -1.46 1.46; Al 1.46 -1.46 -1.46; Al -1.46 1.46 1.46; Al -1.46 1.46 -1.46; Al 1.46 1.46 1.46; Al 1.46 1.46 -1.46; Ni -2.85 0.00 0.00; Ni 0.00 0.00 -2.85; Ni 2.85 0.00 0.00; Ni 0.00 2.86 0.00; Ni 0.00 0.00 2.86; Ni 0.00 -2.86 0.00"}}, "on the Al site": {"solution energy, eV": {"against pure Al": {"r²SCAN": 1.52, "PBEsol": 1.49, "RPBE": 1.37, "optB86b-vdW": 1.42}, "Ni-rich": {"r²SCAN": 0.18, "PBEsol": 0.14, "RPBE": 0.1, "optB86b-vdW": 0.11}, "Al-rich (where Ni vacancies cost nothing)": {"r²SCAN": 1.23, "PBEsol": 1.26, "RPBE": 1.14, "optB86b-vdW": 1.17}}, "agreement": "r²SCAN, PBEsol, RPBE and optB86b-vdW put its value against pure Al from 1.37 to 1.52 eV, a spread of 10% of r²SCAN's value.", "in r²SCAN": {"guest's nearest atoms' distances, Å": {"Ni": [2.59, 2.59, 2.59, 2.59, 2.59, 2.59, 2.59, 2.59], "Al": [2.77, 2.77, 2.77, 2.77, 2.77, 2.77]}, "guest's Bader charge, e": -1.6, "guest's Bader volume, Å³": 20.3, "guest's moment, μB": 0.0, "relaxation volume, Å³": 1.9, "those distances in the perfect crystal, Å": {"Ni": [2.48, 2.48, 2.48, 2.48, 2.48, 2.48, 2.48, 2.48], "Al": [2.86, 2.86, 2.86, 2.86, 2.86, 2.86]}, "guest's distance from the site, Å": 0.0, "largest move of a host atom, Å": 0.11, "strain energy of the fixed cell, eV": 0.0, "atoms around the guest (x y z from it, Å)": "Ni 1.50 1.49 1.49; Ni -1.49 -1.49 1.49; Ni 1.50 -1.49 1.49; Ni -1.49 -1.49 -1.49; Ni 1.50 -1.49 -1.49; Ni -1.50 1.49 1.49; Ni 1.50 1.49 -1.49; Ni -1.50 1.49 -1.49; Al 0.00 0.00 -2.77; Al 0.00 0.00 2.77; Al 0.00 2.77 0.00; Al 0.00 -2.77 0.00; Al -2.77 0.00 0.00; Al 2.77 0.00 0.00"}}}, "compared": {"Ni-rich": {"lowest of these sites": {"r²SCAN": "Ni site", "PBEsol": "Ni site", "RPBE": "Ni site", "optB86b-vdW": "Ni site"}, "each route's highest saddle over the guest on its lowest site, eV": {"by Ni vacancies": {"r²SCAN": 4.54, "PBEsol": 4.42, "RPBE": 4.12, "optB86b-vdW": 4.27}, "by Al vacancies": {"r²SCAN": 3.63, "PBEsol": 3.22, "RPBE": 2.94, "optB86b-vdW": 3.0}}, "lowest of these routes": {"r²SCAN": "by Al vacancies", "PBEsol": "by Al vacancies", "RPBE": "by Al vacancies", "optB86b-vdW": "by Al vacancies"}}, "Al-rich (where Ni vacancies cost nothing)": {"lowest of these sites": {"r²SCAN": "Ni site", "PBEsol": "Ni site", "RPBE": "Ni site", "optB86b-vdW": "Ni site"}, "each route's highest saddle over the guest on its lowest site, or in a pair with a vacancy where that lies lower, eV": {"by Ni vacancies": {"r²SCAN": 3.55, "PBEsol": 3.35, "RPBE": 3.14, "optB86b-vdW": 3.26}, "by Al vacancies": {"r²SCAN": 6.87, "PBEsol": 6.62, "RPBE": 6.13, "optB86b-vdW": 6.24}}, "such a pair's depth under the lowest site, with its vacancy paid for and with no clusters, eV": {"on Ni sites": {"r²SCAN": 0.07, "PBEsol": 0.05, "RPBE": 0.07, "optB86b-vdW": 0.06}}, "lowest of these routes": {"r²SCAN": "by Ni vacancies", "PBEsol": "by Ni vacancies", "RPBE": "by Ni vacancies", "optB86b-vdW": "by Ni vacancies"}}}, "notes_on_the_results": {"doubts": ["The route by Al vacancies has doubts, which its own record lists."]}, "run_times": ["r²SCAN relaxation of the perfect supercell, in our DFT code (108 atoms): 32 s on 16 vCPUs (AMD EPYC).", "r²SCAN single points at the full cutoff, on the fine mesh with a search for lower electronic states, and on the coarse mesh, in our DFT code, 3 runs (108 atoms): 547 to 890 s each on 32 vCPUs (AMD EPYC, Intel Xeon).", "single points in PBEsol, RPBE, optB86b-vdW, in our DFT code, 3 runs (108 atoms): 159 to 317 s each on 8 vCPUs (AMD EPYC, Intel Xeon).", "relaxations of a reference crystal or molecule in each functional, in our DFT code, 8 runs (1 to 2 atoms): 6 to 22 s each on 8 vCPUs (AMD EPYC).", "a search for single sites' forms with the learned potential PET-OMat-S 1.0, which only proposes structures, 2 runs (108 atoms): 52 to 101 s each on 4 vCPUs (AMD EPYC).", "r²SCAN relaxations of one site, in our DFT code, 2 runs (108 atoms): 135 to 178 s each on 8 vCPUs (AMD EPYC)."]}